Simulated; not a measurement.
{"formula": "Fr2TlYI6", "space_group": "Fm-3m", "property": "refractive index and optical absorption", "method": {"name": "r²SCAN with spin–orbit coupling, by independent particles, with the shift that would give HSE06's gap without the coupling, and without excitons, local fields or phonons", "program": "dft", "known_error": "In our tests it missed 15 measured gaps of compounds of Tl, Pb or Bi by 0.4 eV on average, mostly too low, and eight refractive indices were 4% too high."}, "notes": ["Each transition is smeared by 0.1 eV, which limits how well an onset is placed.", "In our tests on five halides of Tl or Pb, HSE06's gap with the coupling was 0.4 to 1.0 eV narrower than the measured one.", "The remaining notes are on the crystal's structure and ground state.", "Nearly all the compounds of Fr from which the hull is built are copies of like elements' compounds, so a missing competing phase is likelier than usual.", "The gap of a halide in r²SCAN+rVV10 is typically 25 to 35% too narrow, by our tests.", "With spin–orbit coupling a gap in r²SCAN+rVV10 is usually too narrow, so it needn't be nearer the real one than the gap without."], "structure": {"cell": {"a": 12.57}, "sites": [["Fr", "8c", 0.25, 0.25, 0.25], ["Tl", "4a", 0, 0, 0], ["Y", "4b", 0.5, 0.5, 0.5], ["I", "24e", 0.2616, 0, 0]], "relaxed_in": "r²SCAN+rVV10", "starting_structure": "a guess, made by putting other elements into another crystal's structure, with its cell estimated from like compounds, by learned potentials and a fit to DFT's volumes"}, "values": {"refractive_index_at_long_wavelengths": 1.99, "electronic_permittivity": 3.96, "refractive_index_at_589_nm": 2.09, "abbe_number": 13, "onset_of_direct_absorption_at_1_per_μm_eV": 3.48, "onset_above_band_gap_eV": 0.0, "onset_of_direct_absorption_at_10_per_μm_eV": 3.8, "direct_absorption_at_589_nm_per_μm": 0, "efficiency_of_an_ideal_solar_cell_0.5_μm_thick_by_direct_absorption_percent": 1.3}, "ground_state": {"method": "r²SCAN+rVV10", "program": "dft", "energy_above_hull_meV_per_atom": 41, "magnetic_order": "none"}, "notes_on_the_results": {"notes": ["Every transition is moved up by 0.41 eV, which without the coupling would make the least direct gap 3.75 eV, as in HSE06. The coupling narrows r²SCAN's least direct gap by 0.27 eV, to 3.07 eV, which the shift makes 3.48 eV. It narrows r²SCAN's band gap by 0.27 eV, and the same change turns the 3.75 eV in HSE06 into 3.48 eV.", "Up to 10 eV, the mean ε₂, smoothed by 0.1 eV, has peaks of 5.4 at 4.9 eV, 4.9 at 7.1 eV and 3.3 at 9.1 eV.", "Without the coupling, by the same functional and shift, absorption would reach 1 per μm at 3.93 eV, which is 0.18 eV above its band gap of 3.75 eV; the index at 589 nm would be 2.05; the Abbe number would be 15.5; a film's efficiency would be 0.1%."]}, "run_times": {"this_property": ["r²SCAN single point, 2 runs (10 atoms): 14 s (3×3×3 k-mesh) and 24 s (5×5×5 k-mesh) on 4 vCPUs (Intel Xeon).", "r²SCAN single point with band energies, 2 runs (10 atoms, 3×3×3 k-mesh): 23 s (bands at 12 k-points) and 33 s (bands at 22 k-points) on 4 vCPUs (Intel Xeon).", "HSE06 single point with band energies (10 atoms, 16 k-points, bands at 2 k-points): 13 s on 32 vCPUs (AMD EPYC).", "r²SCAN+SOC single point with band energies (10 atoms, 3×3×3 k-mesh, with a search for the band edges over many further k-points): 65 s on 16 vCPUs (AMD EPYC).", "r²SCAN+SOC single point with independent-particle optics (10 atoms, 4×4×4 k-mesh, 20×20×20 k-mesh for the optics, 172 empty bands): 61 min on 32 vCPUs (Intel Xeon).", "r²SCAN single point with independent-particle optics (10 atoms, 4×4×4 k-mesh, 20×20×20 k-mesh for the optics, 86 empty bands): 5.9 min on 16 vCPUs (Intel Xeon).", "r²SCAN single point with independent-particle optics (10 atoms, 4×4×4 k-mesh, 86 empty bands, k·p interpolation between the k-points): 3.0 min on 4 vCPUs (Intel Xeon).", "Together these used 35 vCPU-hours."]}}